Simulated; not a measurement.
{"material": "amorphous Ca₆₈Zr₂₀B₇Mg₅", "nominal_atomic_percent": {"B": 7.0, "Ca": 68.0, "Mg": 5.0, "Zr": 20.0}, "how_its_cells_were_made": "The learned potential PET-MAD-S 1.6 cooled 6 melts of about 100 atoms (starting temperature 3600 to 4000 K) at 98 to 110 K/ps, with its pressure corrected to DFT's, to 45% of their starting temperature, and then to 300 K in a few ps. VASP, in r²SCAN at one k-point, without spin, then relaxed each glass's atoms and volume at 0 K. So fast a quench leaves more disorder than a real glass has, and the composition may really crystallise or unmix.", "caution": "Some of these results are doubtful; see the notes after them.", "cell": "Number 5 of 6. One cell's values scatter about the glass's.", "atoms_in_the_cell": {"B": 6, "Ca": 67, "Mg": 5, "Zr": 20}, "structure": {"method": "A learned potential's quench, relaxed in r²SCAN by VASP.", "cubic_cell_side_angstrom": 15.167, "positions_angstrom": {"B": [[6.6, 10.44, 7.78], [5.13, 9.99, 8.27], [7.39, 11.01, 6.44], [7.08, 9.76, 12.28], [6.59, 10.54, 4.95], [10.3, 7.76, 12.24]], "Ca": [[0.7, 9.77, 4.19], [0.99, 1.25, 8.01], [5.56, 4.54, 5.89], [4.48, 5.38, 12.79], [13.77, 9.2, 1.05], [12.5, 1.04, 5.98], [15.04, 6.01, 2.81], [4.06, 1.04, 5.34], [9.2, 5.27, 7.55], [2.47, 7.06, 5.94], [12.99, 8.57, 12.39], [3.34, 1.62, 11.21], [6.08, 8.25, 6.4], [3.9, 7.97, 9.9], [12.39, 3.92, 8.57], [6.55, 0.23, 2.59], [0.6, 13.08, 10.25], [8.81, 6.35, 4.02], [7.38, 8.68, 9.72], [12.0, 4.06, 4.21], [2.71, 0.12, 1.3], [7.65, 4.4, 13.96], [2.41, 10.37, 7.82], [3.8, 13.98, 8.49], [11.53, 2.54, 12.79], [14.96, 6.86, 8.84], [11.01, 13.05, 7.03], [15.1, 3.17, 11.16], [8.61, 2.42, 4.96], [2.35, 7.73, 0.23], [6.28, 3.89, 2.0], [2.1, 11.46, 0.73], [5.13, 11.24, 10.49], [2.77, 3.76, 3.18], [0.09, 4.2, 6.1], [2.91, 4.45, 8.8], [13.64, 2.16, 1.21], [8.15, 12.17, 8.94], [9.7, 14.18, 11.48], [14.27, 13.41, 2.14], [8.56, 15.15, 14.74], [1.47, 10.02, 12.12], [13.68, 11.99, 13.73], [9.51, 9.42, 6.53], [1.9, 3.48, 14.68], [10.53, 14.58, 3.05], [12.3, 11.05, 4.29], [4.7, 6.94, 3.01], [12.62, 7.39, 5.4], [12.93, 0.2, 9.83], [3.46, 13.27, 12.87], [5.3, 1.34, 14.17], [2.72, 12.98, 4.25], [7.97, 2.28, 11.47], [14.92, 13.26, 6.42], [6.53, 5.17, 9.86], [11.13, 7.92, 9.48], [5.96, 1.77, 8.44], [9.6, 1.25, 8.41], [12.04, 11.73, 10.48], [0.43, 1.08, 4.14], [13.83, 5.54, 14.61], [10.04, 3.36, 1.24], [7.25, 14.15, 6.07], [13.76, 10.12, 7.8], [1.11, 6.38, 12.08], [0.09, 0.16, 13.49]], "Mg": [[12.79, 5.55, 11.4], [5.79, 7.25, 0.02], [11.84, 14.57, 14.85], [6.23, 14.55, 11.11], [5.48, 13.11, 0.25]], "Zr": [[4.99, 9.65, 13.36], [10.09, 11.98, 13.96], [8.64, 11.63, 4.42], [7.85, 7.45, 12.84], [7.86, 9.74, 14.74], [5.85, 12.18, 3.27], [4.34, 9.88, 4.05], [9.43, 10.06, 11.9], [8.26, 12.06, 1.42], [10.57, 5.91, 13.83], [8.67, 6.98, 0.85], [9.95, 9.35, 2.42], [5.13, 10.09, 1.06], [11.35, 11.63, 1.15], [5.07, 11.56, 6.39], [11.47, 6.73, 1.63], [9.7, 5.64, 11.23], [7.17, 12.05, 12.98], [10.63, 8.82, 14.54], [7.18, 9.39, 2.87]]}}, "density": {"method": "The volume that VASP's r²SCAN gave after the learned potential's quench.", "known_error": "Against 31 measured amorphous metals it was 3% high on average, and its root-mean-square error in a change was 9%.", "g_per_cm3": 2.24}, "resistivity": {"method": "Calculated by the Kubo–Greenwood formula, in r²SCAN without spin, by our plane-wave PAW DFT code, at 500 eV on a shifted 3×3×3 mesh. The formula's delta function is broadened to a half-width of 0.1 eV at 1/e of its height. The conductivity is averaged over the axes. The structure is VASP's relaxed one, with no thermal motion, so the temperature enters only by the Fermi function. Spin–orbit coupling, localisation beyond the cell, and a real sample's impurities, voids and surfaces are left out.", "known_error": "It narrowly missed our bar on 93 measured amorphous metals with under 40% of Mn, Fe and Co. It was about 10% low on average, and the root-mean-square error of the logarithm was 26% (32% among films), against 53% for one constant. By a split made afterwards, the 71 that are based on transition metals give 21% against 28%, with 83% of clearly different pairs in the right order, where our bar is 85%. All ten that measure over 300 µΩ cm came out at 0.4 to 0.7 of that. Only one of the 93 held nitrogen, and none was a boride or phosphide of an early transition metal.", "at_300_k_microohm_cm": 127.0, "at_other_broadenings_microohm_cm": {"0.05 eV": 129.0, "0.2 eV": 132.0, "0.4 eV": 158.0}, "notes_on_the_results": {"cautions": ["Among the checked alloys that were calculated at 100 to 200 µΩ cm, one constant did as well as this method (22%), so a small difference from another such alloy may not be real."]}}, "density_of_states": {"method": "Our sums over the same levels, in r²SCAN without spin, by our plane-wave PAW DFT code, each broadened by exp(−x²/s²) with s = 0.15 eV, and counting both spins.", "known_error": "It wasn't checked against measurements. A measured Sommerfeld coefficient is larger than the bare one, by the electrons' coupling to vibrations and spins.", "at_the_fermi_level_per_ev_and_atom": 1.0}, "notes_on_the_results": {"caution": ["Some or all of this alloy's cells have partly unmixed, into domains about as wide as a cell. So the values can depend on the cell's size, and needn't be a uniform glass's."]}, "run_times": ["r²SCAN ground state and Kubo–Greenwood sums in our DFT code (98 atoms): 652 s on 16 vCPUs (AMD EPYC)."]}